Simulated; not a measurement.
{"formula": "C7H8AgN5O3", "space_group": "P-1", "property": "band gap", "method": {"name": "HSE06, without phonons or spin–orbit coupling, but for the values that name the coupling", "program": "dft", "known_error": "In our tests on 80 compounds of Cu or Ag, HSE06 missed the measured gap by 0.35 eV on average, and was usually too narrow."}, "notes": ["HSE06's band edges were sought on its k-mesh, at points where the ground state's bands lie at or near their edges, and where its own levels pointed to a narrower gap. So a place that symmetry doesn't fix is usually taken from those bands, and is only rough.", "Coordinates of k are in the reciprocal axes of the conventional cell."], "caution": "The crystal's structure or ground state is in some doubt; see the notes after the results.", "structure": {"cell": {"a": 4.828, "b": 9.509, "c": 10.373, "alpha": 103.48, "beta": 101.58, "gamma": 97.95}, "sites": [["Ag", "2i", 0.1575, 0.4451, 0.3955], ["C", "2i", 0.0751, 0.2719, 0.6162], ["C", "2i", 0.0291, 0.7712, 0.1498], ["C", "2i", 0.1257, 0.1361, 0.7851], ["C", "2i", 0.1279, 0.6599, 0.2045], ["C", "2i", 0.2465, 0.0178, 0.8323], ["C", "2i", 0.3117, 0.1597, 0.4885], ["C", "2i", 0.29, 0.5575, 0.1338], ["O", "2i", 0.3345, 0.7066, 0.8835], ["O", "2i", 0.2764, 0.1906, 0.1606], ["O", "2i", 0.4088, 0.6401, 0.6799], ["N", "2i", 0.0746, 0.6384, 0.321], ["N", "2i", 0.1696, 0.1604, 0.666], ["N", "2i", 0.1672, 0.2724, 0.5033], ["N", "2i", 0.32, 0.0874, 0.5835], ["N", "2i", 0.4895, 0.7203, 0.8028], ["H", "2i", 0.0702, 0.7837, 0.0538], ["H", "2i", 0.1337, 0.9103, 0.7641], ["H", "2i", 0.2235, 0.0225, 0.9351], ["H", "2i", 0.1581, 0.4463, 0.0997], ["H", "2i", 0.4736, 0.0284, 0.8303], ["H", "2i", 0.3446, 0.5899, 0.0467], ["H", "2i", 0.4153, 0.1305, 0.4057], ["H", "2i", 0.4849, 0.5513, 0.2051]], "relaxed_in": "r²SCAN+rVV10", "starting_structure": "a measured one from the Crystallography Open Database"}, "values": {"band_gap_eV": 3.31, "gap_type": "indirect, but nearly direct", "valence_top_at": "near k = (0.38, 0.12, −0.5)", "conduction_bottom_at": "zone-boundary point k = (0.5, 0, −0.5)", "least_direct_gap_eV": 3.32, "least_direct_gap_at": "near k = (−0.39, 0.04, 0.45)", "band_gap_with_spin_orbit_eV": 3.29}, "ground_state": {"method": "r²SCAN+rVV10", "program": "dft", "energy_above_hull_meV_per_atom": 370, "band_gap_eV": 2.11, "magnetic_order": "none"}, "notes_on_the_results": {"notes": ["At their nearest, the two edges' k-points lie 0.17 Å⁻¹ apart.", "The gap with spin–orbit coupling is HSE06's, less the 0.02 eV that the coupling takes from the gap in r²SCAN on this structure.", "The remaining notes are on the crystal's structure and ground state.", "The crystal's relaxation moved far from the starting structure.", "Its volume ends 7% smaller than in the measured structure from which it began. The calculation leaves out thermal and zero-point expansion."]}, "run_times": {"this_property": ["HSE06 single point with band energies (48 atoms, 20 k-points, bands at 9 k-points): 65 s on 16 vCPUs (Intel Xeon).", "r²SCAN single point, 2 runs (48 atoms): 8 s (20 k-points) and 23 s (96 k-points) on 16 vCPUs (Intel Xeon).", "r²SCAN single point with band energies, 3 runs (48 atoms, 20 k-points): from 10 s (bands at 15 k-points) to 27 s (bands at 69 k-points) on 16 vCPUs (Intel Xeon), summing to 52 s.", "r²SCAN+SOC single point with band energies (48 atoms, 20 k-points, with a search for the band edges over many further k-points): 18 s on 16 vCPUs (Intel Xeon).", "Together these used 44 vCPU-minutes.", "Of these, the runs added for a study of the band edges with spin–orbit coupling (methods run: r²SCAN, r²SCAN+SOC) used 27 vCPU-minutes.", "A calculation may also rest on runs that weren't added for it."]}}